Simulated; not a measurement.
{"formula": "BaSmCuO2(BO3)", "space_group": "P4bm", "property": "electric field gradients and quadrupole couplings", "method": {"name": "r²SCAN+U (U = 3 eV on Cu)", "program": "our DFT code", "known_error": "In our tests on 74 crystals, none a known magnet or with a U, 83 quadrupole couplings lay typically 10% from the measured ones, but small ones can be far off, and in four salts with nearly degenerate d orbitals Fe's Mössbauer splittings were mostly 1.6 to 3 times too large."}, "notes": ["The gradients are for atoms at rest. Vzz is the tensor's principal value of largest size. A coupling is the size of eQVzz/h, for the isotope's tabulated quadrupole moment Q (Stone, IAEA, INDC(NDS)-0833, 2021). A site's number counts its element's sites in the structure's order.", "The gradients are those of the magnetic state, whose order, uneven filling of the orbitals or slight distortion can give a site a gradient or an asymmetry that the structure's symmetry forbids. Where it makes a site's atoms differ, the largest is given. An NQR line leaves out the hyperfine field of that order, which would split it.", "Any hyperfine field from the 4f moments of Sm is left out.", "The remaining notes are on the crystal's structure and ground state.", "Sm is calculated as trivalent, with its 4f electrons held in the core, so their moment and levels are left out. Its PAW file is pslibrary's, regenerated with an added f projector that was set by agreement with VASP.", "Sm's empty 4f level may really lie below the conduction band, and narrow the gap.", "In our tests on ten oxides and oxychlorides of divalent Cu, the gap in r²SCAN with a U missed measured ones by 0.4 eV on average, and was from 1.0 too narrow to 0.4 too wide.", "r²SCAN+U can choose the wrong magnetic order, or give one to a crystal that really has none."], "caution": "The crystal's structure or ground state is in some doubt; see the notes after the results.", "values": {"sites": {"Ba": {"Vzz_1e21_V_per_m2": 8.33, "asymmetry": 0.0, "isotope": "137Ba", "quadrupole_coupling_size_MHz": 47.5, "highest_NQR_line_MHz": 23.8}, "Sm": {"Vzz_1e21_V_per_m2": null}, "Cu": {"Vzz_1e21_V_per_m2": -9.33, "asymmetry": 0.12, "Vzz_axis": "along c", "isotope": "63Cu", "quadrupole_coupling_size_MHz": 49.6, "highest_NQR_line_MHz": 24.9}, "B": {"Vzz_1e21_V_per_m2": 2.79, "asymmetry": 0.04, "isotope": "11B", "quadrupole_coupling_size_MHz": 2.73, "highest_NQR_line_MHz": 1.37}, "O1": {"Vzz_1e21_V_per_m2": -6.27, "asymmetry": 0.67, "isotope": "17O", "quadrupole_coupling_size_MHz": 3.88, "highest_NQR_line_MHz": 1.08}, "O2": {"Vzz_1e21_V_per_m2": -5.06, "asymmetry": 0.76, "isotope": "17O", "quadrupole_coupling_size_MHz": 3.13, "highest_NQR_line_MHz": 0.862}, "O3": {"Vzz_1e21_V_per_m2": 9.47, "asymmetry": 0.25, "isotope": "17O", "quadrupole_coupling_size_MHz": 5.86, "highest_NQR_line_MHz": 1.74}}}, "structure": {"cell": {"a": 5.496, "c": 7.44}, "sites": [["Ba", "2a", 0, 0, 0], ["Sm", "2a", 0, 0, 0.4926], ["Cu", "2b", 0.5, 0, 0.2732], ["B", "2b", 0.5, 0, 0.7559], ["O", "2b", 0.5, 0, 0.9422], ["O", "4c", 0.156, 0.656, 0.6672], ["O", "4c", 0.2526, 0.7526, 0.2911]], "relaxed_in": "r²SCAN+U (U = 3 eV on Cu)", "starting_structure": "a calculated one from the Materials Project"}, "ground_state": {"method": "r²SCAN+U", "program": "our DFT code", "energy_above_hull_meV_per_atom": 0, "magnetic_order_without_4f_moments": "antiferromagnetic"}, "notes_on_the_results": {"notes": ["In 10²¹ V/m², Vzz comes out as +3.32 (asymmetry 0.00) at Sm. That isn't given as a value, since the 4f electrons are frozen as a round shell, which leaves out their own gradient.", "By Löwdin's projections, Cu's d orbitals hold 9.33 electrons, and dxy + dx²−y² − (dxz + dyz)/2 − dz² is −0.57, with z along the axis of Vzz. These counts move charge from anions to cations, so they compare only between sites with like neighbours, and to about 0.03 electron. A positive imbalance makes Vzz more positive, but uneven p orbitals, which aren't counted, often outweigh it.", "The remaining notes are on the crystal's structure and ground state.", "The electrons with a U may settle in several states, and this is the lowest that a search found in this cell."]}, "run_times": {"this_property": ["Our DFT code, r²SCAN+U single point with electric field gradients (18 atoms, 245 k-points, spin-polarised): 23 s on 16 vCPUs (AMD EPYC).", "Our DFT code, r²SCAN+U single point (18 atoms, 245 k-points, spin-polarised): 26 s on 16 vCPUs (AMD EPYC).", "Together these used 13 vCPU-minutes."]}}